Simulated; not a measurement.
{"formula": "CaZn2P2", "space_group": "P-3m1", "property": "Raman spectrum", "method": {"name": "harmonic modes at Γ, from force constants, Born charges and Raman tensors by perturbation theory in r²SCAN, with Placzek's formula for a powder's areas at 532 nm and 300 K, off resonance", "program": "The DFT code, with our own scripts for the modes, their symmetries and their areas", "known_error": "In our tests on 40 insulators, half of 110 measured Raman lines were met within 1.4%, and nine in ten within 7%; the line of largest area was the one that is measured strongest in 8 of 10 crystals (whose spectra we took from memory), and no efficiency was set against a measured one."}, "notes": ["Strongest means of largest area. Widths aren't calculated, and a narrow line may stand taller.", "Only a few kinds of bond are examined in naming a mode's motion, so it may also stretch others.", "The remaining notes are on the crystal's structure and ground state.", "The gap in r²SCAN is typically 20 to 30% too narrow, by our tests."], "caution": "Some of these results are doubtful; see the notes after them.", "structure": {"cell": {"a": 4.013, "c": 6.812}, "sites": [["Ca", "1a", 0, 0, 0], ["Zn", "2d", "1/3", "2/3", 0.3668], ["P", "2d", "1/3", "2/3", 0.7367]], "relaxed_in": "r²SCAN", "starting_structure": "a measured one from the Crystallography Open Database"}, "values": {"lines_allowed_by_symmetry": 4, "strongest_line_cm-1": 92, "strongest_line_percent_of_area": 64, "strongest_line_efficiency_1e-9_per_cm_per_sr": 1700, "total_efficiency_1e-9_per_cm_per_sr": 2600, "lines": [{"frequency_cm-1": 92, "symmetry": "Eg", "area_percent_of_strongest": 100, "kinetic_energy_and_motion": "Zn 77%, P 23%"}, {"frequency_cm-1": 134, "symmetry": "A1g", "area_percent_of_strongest": 44, "kinetic_energy_and_motion": "Zn 99%"}, {"frequency_cm-1": 280, "symmetry": "Eg", "area_percent_of_strongest": 5, "kinetic_energy_and_motion": "P 77%, Zn 23%; stretches Zn–P"}, {"frequency_cm-1": 303, "symmetry": "A1g", "area_percent_of_strongest": 6, "kinetic_energy_and_motion": "P 99%; stretches Zn–P"}], "optical_modes_by_where_symmetry_allows_them": {"Raman": "2A1g + 2Eg", "infrared": "2A2u + 2Eu"}, "mean_electronic_permittivity": 9.64}, "ground_state": {"method": "r²SCAN", "program": "dft", "energy_above_hull_meV_per_atom": 0, "magnetic_order": "none"}, "notes_on_the_results": {"notes": ["With a least direct gap of only 1.43 eV in r²SCAN, the Raman strengths are rough, and in our test a gap of 1.2 eV gave ZnO the wrong strongest line. They grow fast as a gap narrows, so any error in the gap shows in them, and a laser of 2.33 eV that is near the real gap, or above it, gives other strengths, by resonance.", "A separate calculation of its harmonic spectrum, by frozen waves, found no imaginary mode at its own wavevectors."]}, "run_times": {"this_property": ["r²SCAN DFPT Γ-point phonons, permittivity and Born charges with their ground state (5 atoms, 288 k-points, further k-points of its own for the field's response): 75 s on 4 vCPUs (AMD EPYC).", "r²SCAN DFPT Raman tensors and χ⁽²⁾ with their ground state (5 atoms, 144 k-points, 1,008-point k-mesh for the density and further k-points of its own for the field's response): 1.9 min on 16 vCPUs (AMD EPYC).", "Together these used 35 vCPU-minutes."]}}